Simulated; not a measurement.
{"formula": "SrCuF5", "space_group": "C2/c", "property": "magnetic ordering temperature, exchange couplings and magnons", "method": {"name": "r²SCAN fit to collinear orders' energies, with a classical Monte Carlo", "program": "The DFT code and UppASD 6.0.2", "known_error": "Our tests had too few crystals with such spins to give its error."}, "notes": ["The couplings are from the energies of collinear orders, with the relaxed crystal held. 17 runs were made, in cells of up to 28 atoms. The k-meshes have 24 to 48 points.", "The Curie–Weiss temperature is much rougher than an ordering temperature, and can have the wrong sign where couplings compete.", "With the same couplings, quantum spins S would have mean-field and Curie–Weiss temperatures (S + 1)/S times as large as these classical ones.", "The remaining notes are on the crystal's structure and ground state.", "r²SCAN can choose the wrong magnetic order, or give one to a crystal that really has none."], "caution": "Some of these results are doubtful; see the notes after them.", "values": {"neel_temperature_K": null}, "structure": {"cell": {"a": 9.237, "b": 6.624, "c": 7.688, "beta": 114.76}, "sites": [["Sr", "4e", 0, 0.4523, 0.25], ["Cu", "4a", 0, 0, 0], ["F", "4e", 0, 0.0559, 0.25], ["F", "8f", 0.0195, 0.2809, -0.0226], ["F", "8f", 0.2183, 0.0291, 0.6127]], "relaxed_in": "r²SCAN", "starting_structure": "a calculated one from the Alexandria database"}, "ground_state": {"method": "r²SCAN", "program": "dft", "energy_above_hull_meV_per_atom": 12, "magnetic_order": "antiferromagnetic"}, "notes_on_the_results": {"notes": ["This fit gave KCuF₃ five times its measured temperature, so with spins on Cu none of the figures below is given as a value.", "They are fitted to E = −Σ J e·e over pairs of unit vectors, so a positive J favours parallel spins. There are 7 couplings, out to 7.7 Å, which take in those of longer bonds. Of the couplings, 3 are too small to tell from none, and taken as none. The fit misses the energies by 0.05 meV per spin, where those energies span 120 meV per spin. The spins are Cu 2.0 μB, by the orders' net moments.", "The chief couplings in meV, each with the first atom's number of such neighbours and how their spins lie: Cu–Cu −59.5 (2 at 3.84 Å, opposed), −0.5 (2 at 6.62 Å, parallel), −0.47 (4 at 7.66 Å, opposed), −2.7 (2 at 7.69 Å, parallel).", "All of one atom's couplings add up to: Cu +114 meV. In such a sum each counts as positive where it favours this order. In the model, parallel spins lie 121 meV per spin above this order, with the structure held.", "In the model this order is stable against every small turn, so no spiral, canting or other order lies lower.", "In a classical Monte Carlo (UppASD) it orders at 36 K, against 443 K in mean field. In one direction its order has next to no stiffness, since its layers or chains are hardly coupled or since couplings cancel, and a lone layer or chain of such spins never quite orders. So the Monte Carlo's figure is only an estimate: the temperature at which the order spreads across the finite sample that was simulated, or across one of its layers. Whether and where the real crystal orders would depend on its anisotropy and on quantum fluctuations, which are left out. The Curie–Weiss temperature is −493 K for these classical spins.", "Magnons, by UppASD's linear spin-wave theory without anisotropy: their band is 110 meV wide, and long waves travel at 64 km/s in the fastest direction. The long waves' speed in the slowest direction couldn't be settled.", "The remaining notes are on the crystal's structure and ground state.", "The crystal's relaxation moved far from the starting structure.", "Against the structure on which the magnetic orders were first compared, the lowest one's relaxation strains the crystal by up to 19.6% and shifts atoms by up to 0.75 Å.", "Without a U, the gap in r²SCAN of a compound with moments on an open d shell can be several times too narrow."]}, "run_times": {"this_property": ["r²SCAN single point, 15 runs (28 atoms, spin-polarised): from 9 s to 16 s (both of those: 24 k-points) on 16 vCPUs (AMD EPYC), summing to 2.8 min.", "r²SCAN single point, 2 runs (14 atoms, 48 k-points, spin-polarised): 16 to 24 s each on 4 vCPUs (AMD EPYC).", "UppASD, classical Heisenberg Monte Carlo temperature scan with the model's ground state and spin waves (4 spins and 20 couplings per cell, supercells of some thousands of spins): 29 s on 16 vCPUs (AMD EPYC).", "Together these used 55 vCPU-minutes."]}}